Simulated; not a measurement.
{"material": "amorphous Si₅₅H₂₉N₁₆ at 1.936 g/cm³", "family": "covalent amorphous films", "design": {"base": "Si", "second": "N", "second_percent": 16, "third": "H", "third_percent": 29, "fourth": null, "fourth_percent": 0, "packing": 83}, "nominal_atomic_percent": {"H": 29.0, "N": 16.0, "Si": 55.0}, "method": "One cell of this glass, which learned potentials quenched from the melt and DFT then relaxed. One cell's values scatter about the glass's. Springs hindered gas molecules from forming while it was hot, and where there is Si they also hinder any O from bonding to C or H. The density is an input. So fast a quench leaves far more dangling bonds than a real film has, and the composition may really crystallise or unmix. VASP then calculated the cells in r²SCAN+rVV10 at one k-point, without spin. A cell counts as relaxed if no force is over 0.15 eV/Å. A learned potential proposes how the ions follow a strain or a field, and directions in which it slides are pinned. That can leave one cell's modulus a fifth too high. The moduli are Voigt's averages, an upper bound. Neighbours are counted within 0.4 Å of the sum of their covalent radii but not across four-membered rings, and their means are over the atoms other than hydrogen. The mean bond length averages each kind of bond's median, and leaves out bonds to hydrogen. The formation energy is from the elements' crystals and molecules, whose runs had their own cutoff and k-meshes, with no correction. The electrons' responses are plain r²SCAN's. The spectrum is of independent electrons on a finer mesh, with the empty bands raised by HSE06's shift. The index is at 633 nm, from ε∞ in a finite field, with that spectrum's dispersion. A defect's absorption can pull a cell's index below √ε∞.", "check_against_measurements": {"summary": "Against measurements on deposited films, at their measured densities, this method's mean error, and its root-mean-square error in a change, were: Young's modulus 15% high and 31% (9 cases, and 4 with no value); index 31% high and 76% (10 cases, and 7 with no value); dielectric constant κ 4% low and 23% (13 cases, and 1 with no value). Over amorphous materials of all sorts, they were 1% high and 2% for 50 bond lengths, and 1% high and 13% for 53 coordination numbers. The index did no better than predicting no change. No formation energy or thermal conductivity was compared.", "properties": {"Young's modulus": {"bar": "missed, with an error in a change of 31%, against a bar of 22% and 143% for predicting no change", "least_change_taken_as_resolved": "37%"}, "dielectric constant κ": {"bar": "missed, with an error in a change of 23%, against a bar of 15% and 40% for predicting no change", "least_change_taken_as_resolved": "27%"}, "mean bond length": {"bar": "missed, with an error in a change of 2.7% among films, against a bar of 2% and 22% for predicting no change", "least_change_taken_as_resolved": "4%"}, "mean coordination number": {"bar": "missed, with an error in a change of 13% (15% among films), against a bar of 10% and 69% for predicting no change", "least_change_taken_as_resolved": "17%"}}, "failed": {"refractive index": "an error in a change of 76%, against a bar of 3.5% and 18% for predicting no change"}}, "atoms_in_the_cell": {"H": 36, "N": 20, "Si": 68}, "density_g_per_cm3": 1.936, "youngs_modulus_gpa": 62.514, "mean_coordination": 3.75, "mean_bond_length_angstrom": 2.13, "formation_energy_ev_per_atom": -0.146, "pressure_gpa": -0.373, "bulk_modulus_gpa": 39.637, "shear_modulus_gpa": 25.266, "hse06_gap_between_levels_at_gamma_ev": 0.955, "failures": ["It gave no response to a field. Its ε∞ was very uneven or far too large, as a level in the gap can make it, and is left out."], "structure_from_the_learned_potential": {"cubic_cell_side_angstrom": 12.406, "positions_angstrom": {"H": [[7.486, 3.581, 7.837], [6.962, 2.401, 11.729], [5.883, 12.389, 3.933], [9.768, 5.116, 9.311], [5.369, 8.568, 10.162], [6.783, 7.452, 1.609], [9.846, 5.985, 1.884], [5.159, 11.044, 10.748], [8.027, 9.479, 4.205], [8.558, 11.068, 5.957], [9.533, 1.381, 7.291], [9.702, 6.328, 0.033], [8.345, 9.83, 9.523], [9.457, 4.559, 3.959], [7.083, 7.988, 11.255], [10.926, 3.727, 11.114], [2.599, 2.799, 3.993], [8.02, 11.658, 9.831], [5.312, 3.437, 5.319], [7.35, 4.651, 4.688], [9.147, 8.053, 3.104], [9.316, 2.695, 4.197], [5.723, 11.318, 0.647], [7.763, 1.537, 10.135], [8.019, 5.407, 1.526], [9.993, 4.468, 6.716], [8.467, 9.433, 0.887], [5.555, 12.376, 7.073], [4.96, 8.714, 8.244], [5.0, 8.095, 0.847], [8.588, 12.229, 0.834], [11.945, 8.959, 7.263], [8.973, 3.209, 10.49], [6.962, 4.198, 1.977], [5.603, 2.282, 9.126], [4.057, 3.929, 1.386]], "N": [[7.34, 7.069, 8.73], [4.581, 6.161, 2.507], [5.937, 5.621, 6.666], [7.429, 4.652, 1.207], [6.863, 8.759, 6.485], [9.479, 8.557, 7.689], [7.401, 4.252, 8.586], [10.618, 9.961, 2.275], [7.782, 5.523, 10.964], [11.221, 6.767, 6.334], [10.14, 5.252, 4.25], [11.555, 7.491, 3.218], [11.001, 10.218, 9.31], [6.325, 3.161, 11.545], [10.323, 10.709, 11.979], [9.55, 7.817, 10.417], [5.125, 5.547, 12.008], [10.418, 9.271, 5.126], [6.651, 7.112, 4.186], [8.478, 6.542, 6.16]], "Si": [[3.011, 3.774, 7.336], [10.398, 8.736, 3.479], [6.856, 8.772, 4.75], [6.683, 4.756, 12.088], [8.787, 0.477, 10.153], [10.448, 7.481, 11.905], [4.638, 5.524, 10.202], [11.696, 0.731, 0.825], [5.098, 3.026, 10.318], [11.234, 11.167, 7.807], [10.341, 0.832, 8.431], [12.094, 3.78, 10.19], [8.019, 7.764, 7.312], [2.911, 0.064, 0.125], [11.698, 11.337, 2.461], [0.399, 5.844, 9.372], [9.954, 9.476, 0.73], [11.098, 12.4, 4.445], [0.316, 6.337, 7.106], [4.056, 5.376, 0.998], [3.852, 8.764, 0.174], [0.729, 12.389, 11.453], [3.814, 5.941, 4.108], [2.554, 4.879, 9.335], [10.776, 8.391, 6.569], [7.92, 7.152, 10.382], [1.516, 10.622, 2.797], [1.537, 9.421, 4.962], [1.006, 9.073, 11.334], [1.725, 0.884, 9.454], [11.694, 10.546, 10.902], [6.367, 5.631, 8.375], [4.927, 9.4, 3.686], [0.301, 6.904, 11.426], [1.208, 4.493, 6.06], [3.656, 8.14, 5.337], [4.574, 11.677, 4.087], [2.933, 0.022, 2.528], [1.873, 8.124, 7.06], [4.03, 7.96, 10.376], [0.959, 11.152, 6.68], [3.161, 1.901, 11.047], [5.777, 7.401, 2.689], [8.557, 4.443, 9.834], [4.667, 4.633, 5.958], [1.783, 8.851, 1.291], [4.61, 10.943, 12.127], [1.697, 5.456, 0.34], [12.207, 2.672, 6.227], [1.739, 1.65, 3.577], [9.633, 9.147, 9.297], [0.863, 7.672, 3.385], [0.379, 4.667, 2.119], [0.736, 0.684, 5.432], [12.206, 2.429, 2.464], [5.213, 9.182, 6.864], [2.378, 9.211, 9.239], [12.239, 2.142, 8.559], [2.662, 11.395, 8.209], [9.701, 12.34, 12.252], [1.741, 3.692, 11.22], [7.077, 5.936, 5.37], [9.965, 5.7, 5.9], [10.021, 10.864, 5.801], [1.577, 5.462, 3.946], [10.935, 5.925, 2.869], [4.485, 11.445, 6.596], [10.737, 2.247, 4.365]]}}, "structure_relaxed_by_dft": {"cubic_cell_side_angstrom": 12.406, "positions_angstrom": {"H": [[7.568, 3.498, 7.864], [7.08, 2.31, 11.981], [5.868, 0.147, 3.945], [9.842, 5.275, 9.336], [4.89, 7.701, 9.912], [6.83, 7.445, 1.467], [9.909, 6.002, 1.878], [4.887, 10.882, 10.455], [8.195, 9.455, 4.348], [8.605, 11.101, 5.986], [9.613, 1.348, 7.232], [9.489, 6.458, 0.131], [8.301, 9.919, 9.507], [9.511, 4.546, 3.973], [6.914, 7.945, 11.21], [11.112, 3.414, 11.311], [2.624, 2.807, 4.008], [7.997, 11.784, 9.798], [5.054, 3.457, 5.391], [7.347, 4.661, 4.633], [9.158, 8.058, 3.12], [9.363, 2.731, 4.227], [5.709, 11.139, 0.294], [7.924, 1.7, 10.055], [8.078, 5.404, 1.561], [9.911, 4.422, 6.71], [8.375, 9.535, 0.969], [5.61, 12.314, 7.008], [4.849, 8.661, 8.18], [4.952, 8.018, 0.618], [8.529, 0.005, 0.814], [12.012, 8.898, 7.29], [9.163, 3.264, 10.417], [7.04, 4.165, 2.003], [5.832, 1.972, 9.247], [3.996, 3.95, 1.385]], "N": [[7.331, 7.037, 8.714], [4.652, 6.203, 2.432], [5.966, 5.636, 6.627], [7.477, 4.659, 1.236], [6.809, 8.727, 6.459], [9.452, 8.58, 7.704], [7.529, 4.255, 8.532], [10.59, 9.999, 2.297], [7.791, 5.492, 10.94], [11.167, 6.733, 6.457], [10.172, 5.259, 4.274], [11.572, 7.517, 3.268], [10.979, 10.219, 9.347], [6.469, 3.044, 11.645], [10.235, 10.791, 12.013], [9.454, 7.875, 10.456], [5.162, 5.433, 11.931], [10.471, 9.282, 5.156], [6.714, 7.148, 4.12], [8.474, 6.568, 6.131]], "Si": [[3.03, 4.183, 7.554], [10.407, 8.758, 3.498], [6.934, 8.808, 4.72], [6.762, 4.686, 12.105], [8.845, 0.555, 10.111], [10.308, 7.55, 11.972], [4.819, 5.039, 10.167], [11.682, 0.776, 0.848], [5.289, 2.755, 10.386], [11.287, 11.131, 7.827], [10.41, 0.812, 8.387], [12.204, 3.572, 10.312], [7.99, 7.772, 7.298], [2.891, 0.047, 0.063], [11.697, 11.369, 2.456], [0.212, 5.697, 9.549], [9.855, 9.56, 0.766], [11.134, 0.012, 4.459], [0.218, 6.255, 7.278], [4.088, 5.385, 0.954], [3.733, 8.675, 0.082], [0.694, 0.006, 11.448], [3.853, 6.081, 4.052], [2.639, 5.555, 9.515], [10.761, 8.381, 6.602], [7.843, 7.147, 10.383], [1.508, 10.68, 2.799], [1.66, 9.461, 4.924], [0.856, 9.086, 11.472], [1.745, 0.872, 9.446], [11.617, 10.598, 10.958], [6.409, 5.578, 8.324], [5.133, 9.507, 3.511], [0.167, 6.9, 11.542], [1.236, 4.572, 6.103], [3.743, 8.33, 5.03], [4.626, 11.723, 4.031], [2.976, 0.031, 2.46], [1.566, 8.179, 7.258], [3.457, 7.734, 10.332], [1.015, 11.156, 6.668], [3.214, 1.903, 11.01], [5.881, 7.419, 2.601], [8.658, 4.49, 9.797], [4.597, 4.785, 5.935], [1.765, 8.861, 1.351], [4.488, 10.83, 11.893], [1.694, 5.519, 0.414], [12.298, 2.693, 6.216], [1.795, 1.645, 3.553], [9.572, 9.186, 9.316], [0.881, 7.683, 3.477], [0.416, 4.677, 2.196], [0.787, 0.669, 5.406], [12.24, 2.444, 2.498], [5.128, 9.102, 6.799], [2.089, 9.306, 9.294], [12.32, 2.116, 8.525], [2.699, 11.395, 8.226], [9.672, 0.045, 12.256], [1.896, 3.837, 11.215], [7.088, 5.958, 5.312], [9.938, 5.68, 5.923], [10.069, 10.88, 5.829], [1.632, 5.511, 3.982], [10.97, 5.939, 2.899], [4.517, 11.389, 6.567], [10.776, 2.274, 4.405]]}}, "run_times": ["melt and quenches on learned NEPs in LAMMPS, and an anneal on PET-MAD-S 1.6, 6 runs (124 to 125 atoms): 5,437 to 7,104 s each on 4 vCPUs (AMD EPYC).", "r²SCAN+rVV10 relaxation in VASP, 6 runs (124 to 125 atoms): 356 to 2,829 s each on 16 vCPUs (AMD EPYC, Intel Xeon).", "r²SCAN response to a field in VASP, 4 runs (124 to 125 atoms): 1,520 to 2,494 s each on 16 vCPUs (AMD EPYC, Intel Xeon).", "r²SCAN+rVV10 force constants in VASP, 4 runs (124 to 125 atoms): 597 to 1,259 s each on 16 vCPUs (AMD EPYC, Intel Xeon).", "r²SCAN+rVV10 elastic constants in VASP, 6 runs (124 to 125 atoms): 1,309 to 1,789 s each on 16 vCPUs (AMD EPYC, Intel Xeon).", "HSE06 levels in VASP, 4 runs (124 to 125 atoms): 104 to 150 s each on 16 vCPUs (AMD EPYC, Intel Xeon).", "r²SCAN optical spectrum in VASP, 4 runs (124 to 125 atoms): 506 to 865 s each on 16 vCPUs (AMD EPYC, Intel Xeon).", "r²SCAN response to a field in VASP (again, by damped steps, as the Born charges had missed their sum rule) (125 atoms): 5,802 s on 16 vCPUs (AMD EPYC)."]}